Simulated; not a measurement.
{"formula": "KBr", "space_group": "Fm-3m", "property": "the elastic constants, and the bulk, shear and Young's moduli", "method": {"name": "small strains, starting from the crystal as relaxed in LAK", "program": "VASP 6.6.1", "run_in": "LAK", "as_run": ["VASP strained the relaxed crystal, in LAK."], "in_general": "The cell is strained slightly along each independent direction, its atoms are relaxed, and the elastic constants are read from the stresses, in the ground state's own method and magnetic order. The moduli are Hill's means for a dense polycrystal at 0 K. They say how a perfect crystal gives at first, and nothing of when it yields or breaks. Our DFT code, VASP or ABINIT gives the forces and stresses, and our own scripts fit the constants to them. Outside our DFT code they also relax the atoms, and they correct VASP's stress for its cutoff."}, "notes": ["VASP strained the relaxed crystal, in LAK."], "caution": "Some of these results are doubtful; see the notes after them.", "structure": {"cell": {"a": 6.546}, "sites": [["K", "4a", 0, 0, 0], ["Br", "4b", 0.5, 0.5, 0.5]], "relaxed_in": "LAK", "starting_structure": "a measured one from the Crystallography Open Database"}, "values": {"bulk_modulus_in_GPa": 20, "shear_modulus_in_GPa": 10, "Young's_modulus_in_GPa": 25}, "notes_on_the_results": {"notes": ["Elastic constants in GPa (atoms relaxed under strains of about 1%): C₁₁ = 48.0, C₁₂ = 5.3, C₄₄ = 5.4.", "A polycrystal, by Hill's mean: bulk modulus 19.5 GPa, shear modulus 9.8 GPa, Young's modulus 25.1 GPa, Poisson's ratio 0.29. The crystal is so anisotropic that the mean is only a rough guide, since Reuss's and Voigt's bounds put the shear modulus between 7.7 and 11.8 GPa."]}, "run_times": {"this_calculation": ["The learned potential PET-OMat, finite-difference Hessian to precondition DFT's relaxation, 2 runs (2 atoms): 1 s each on 4 vCPUs (AMD EPYC).", "VASP, LAK relaxation in a fixed cell for the elastic constants, 2 runs (2 atoms, 7×7×7 k-mesh, 1 step): 38 s each on 4 vCPUs (AMD EPYC).", "Together these used 5.2 vCPU-minutes."]}}